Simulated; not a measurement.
{"formula": "Sr2Pd5Sn4", "space_group": "Fmmm", "property": "relaxed structure and formation energy", "method": {"name": "r²SCAN", "program": "dft", "known_error": "On alloys and other crystals with few anions or none in our tests, it missed measured formation enthalpies by 0.05 eV per atom and volumes by 1.5% on average. Its competing phases and elements may have used any of our builds. Put on one zero, their energies agreed within 0.13 meV per atom in nine of ten, but about one magnetic run in fifty ended in another state."}, "notes": ["A learned potential took the relaxation's first steps, and DFT finished it. No distortion of lower symmetry was looked for, except any that an order of spins or orbitals brings, so the crystal may be unstable against one.", "The values with spin–orbit coupling rest on a further run, with no atom moved. All the others leave it out.", "The hull is built from a list of measured and predicted phases of these elements, in the same method. Most of those were relaxed by a learned potential and then loosely by DFT, which in a few left the potential's cell as it was.", "In our tests the cohesive energies of 22 transition metals missed by 0.4 eV per atom on average, and a compound carries its elements' errors in proportion.", "The states at the Fermi level are averaged over about 0.1 eV.", "A label such as Pd1 counts that element's sites, in the structure's order.", "The formation energy is relative to fcc Sr (ferromagnetic in r²SCAN, unlike the real metal; the moments lower that metal by about 8 meV per Sr atom), fcc Pd (ferromagnetic in r²SCAN, unlike the real metal; the moments lower that metal by about 10 meV per Pd atom) and grey Sn.", "Our list of phases has no other structure of this formula, so none was compared.", "r²SCAN puts grey tin, the reference for Sn, about 0.1 eV per atom too far below white tin, the metal (against the real difference in Mehl et al., arXiv:2010.07168). So a metal's formation energy can be about 0.1 eV too high for each Sn atom, as our fit to measured intermetallics also finds, with a wide scatter. That changes its energy above the hull only where elemental Sn is a competing phase."], "values": {"formation_energy_eV_per_atom": -0.656, "energy_above_hull_meV_per_atom": 69, "cohesive_energy_eV_per_atom": 4.03, "band_gap_eV": 0.0, "states_at_fermi_level_per_eV_per_atom": 0.57, "unenhanced_sommerfeld_coefficient_mJ_per_K2_per_mol_of_atoms": 1.34, "density_g_per_cm3": 7.69, "volume_Å3_per_atom": 23.2, "magnetic_order": "none", "formation_energy_with_spin_orbit_eV_per_atom": -0.652, "band_gap_with_spin_orbit_eV": 0.0, "states_at_fermi_level_with_spin_orbit_per_eV_per_atom": 0.57, "dimensions_of_bonding": 3, "is_polar": false, "nearest_neighbours_Å": {"Pd–Sn": 2.64, "Sr–Sn": 3.48}, "neighbours": {"Sr": "8 Sn (4 at 3.48, 2 at 3.59 and 2 at 4.12 Å), 10 Pd (4 at 3.54, 4 at 3.73 and 2 at 3.74 Å) and 1 Sr at 4.35 Å", "Pd1": "4 Sn at 2.64 Å, 4 Pd at 3.04 Å and 4 Sr at 3.74 Å", "Pd2": "4 Sn at 2.72 Å, 4 Pd at 3.04 Å and 4 Sr at 3.73 Å", "Pd3": "4 Sn at 2.65 Å, 2 Pd at 3.04 Å and 4 Sr at 3.54 Å", "Sn": "5 Pd (1 at 2.64, 2 at 2.65 and 2 at 2.72 Å), 3 Sn (1 at 3.34 and 2 at 3.59 Å) and 4 Sr (2 at 3.48, 1 at 3.59 and 1 at 4.12 Å) [1 more Sn at 4.08 Å]"}, "lowest_mixture_of_other_formulas": [{"formula": "SrPd2Sn2", "space_group": "P2_1/m", "share_of_atoms": 0.682, "formation_energy_eV_per_atom": -0.747, "structure_is_from": "OQMD"}, {"formula": "SrPd4Sn2", "space_group": "I4/mcm", "share_of_atoms": 0.318, "formation_energy_eV_per_atom": -0.678, "structure_is_by_analogy": true}], "energy_above_that_mixture_meV_per_atom": 69}, "structure": {"cell": {"a": 6.087, "b": 10.514, "c": 15.952}, "sites": [["Sr", "8i", 0, 0, 0.3638], ["Pd", "4a", 0, 0, 0], ["Pd", "8e", 0.25, 0.25, 0], ["Pd", "8f", 0.25, 0.25, 0.25], ["Sn", "16m", 0, 0.1591, 0.128]], "relaxed_in": "r²SCAN", "before_relaxation": {"source": "a calculated one from the Alexandria database", "space_group": "Fmmm", "cell": {"a": 6.093, "b": 10.505, "c": 16.271}, "sites": [["Sr", "8i", 0, 0, 0.3662], ["Pd", "4a", 0, 0, 0], ["Pd", "8e", 0.25, 0.25, 0], ["Pd", "8f", 0.25, 0.25, 0.25], ["Sn", "16m", 0, 0.1599, 0.128]]}}, "notes_on_the_results": {"notes": ["No lower state came from starting with parallel or opposed spins."]}, "run_times": {"relaxation_and_ground_state": ["The learned potential PET-MAD, first guess at the structure, which DFT may not use (11 atoms): 10 s on 4 vCPUs (AMD EPYC).", "r²SCAN single point, 9 runs (11 atoms): from 12 s (135 k-points, light settings) to 29 s (135 k-points, spin-polarised, light settings) on 4 vCPUs (Intel Xeon), summing to 3.2 min.", "r²SCAN single point, 2 runs (11 atoms): 8 s (384 k-points) and 20 s (135 k-points, spin-polarised, light settings) on 16 vCPUs (Intel Xeon).", "r²SCAN relaxation, 2 runs (11 atoms, 4 steps): 16 s (144 k-points) and 29 s (384 k-points) on 16 vCPUs.", "r²SCAN single point with band energies (11 atoms, 192 k-points, bands at 177 k-points): 12 s on 16 vCPUs (AMD EPYC).", "r²SCAN single point with density of states (11 atoms, 75 k-points, 600-point k-mesh for the density of states): 18 s on 16 vCPUs (Intel Xeon).", "r²SCAN+SOC single point with density of states (11 atoms, 75 k-points, 600-point k-mesh for the density of states): 18 s on 16 vCPUs (AMD EPYC).", "Together these used 46 vCPU-minutes."]}}